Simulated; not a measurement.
{"formula": "Sc9MgHf2", "space_group": "P4/mmm", "property": "a calculation that gave no result", "of": {"calculation": "a calculation of field gradients", "settings": {"element": "Sc", "spin_orbit": false}}, "method": {"name": "a calculation of field gradients, for the crystal as relaxed in r²SCAN", "program": "dft"}, "caution": "The crystal's structure or ground state is in some doubt; see the notes after the results.", "structure": {"cell": {"a": 4.611, "c": 13.628}, "sites": [["Sc", "1a", 0, 0, 0], ["Sc", "2e", 0, 0.5, 0.5], ["Sc", "2g", 0, 0, 0.3301], ["Sc", "4i", 0, 0.5, 0.1742], ["Mg", "1c", 0.5, 0.5, 0], ["Hf", "2h", 0.5, 0.5, 0.3359]], "relaxed_in": "r²SCAN", "starting_structure": "a calculated one from the Alexandria database"}, "ground_state": {"method": "r²SCAN", "program": "dft", "energy_above_hull_meV_per_atom": 89, "magnetic_order": "antiferromagnetic", "kind_of_order_is_decided_in_this_method": false}, "notes_on_the_results": {"notes": ["The electrons settled in another state when they were calculated again.", "The remaining notes are on the crystal's structure and ground state.", "The magnetic order is undecided, since the lowest states are too close to rank with confidence. DFT often gives a metal weak moments that the real one lacks, so this one's may not be real."]}, "run_times": {"this_calculation": ["r²SCAN single point with electric field gradients, 2 runs (24 atoms, 392 k-points, spin-polarised): 5.3 to 5.7 min each on 16 vCPUs (AMD EPYC)."]}}